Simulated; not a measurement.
{"formula": "AcAlH6", "space_group": "R-3m", "property": "electric field gradients and quadrupole couplings", "method": {"name": "r²SCAN", "program": "our DFT code", "known_error": "In our tests on 74 crystals, 83 quadrupole couplings of various elements lay typically 10% from the measured ones, and within 25% four times in five, though small ones can be far off."}, "notes": ["The gradients are for atoms at rest. Vzz is the tensor's principal value of largest size. A coupling is the size of eQVzz/h, for the isotope's tabulated quadrupole moment Q (Stone, IAEA, INDC(NDS)-0833, 2021).", "We haven't compared a gradient at Ac with measurement, so the known error doesn't cover it.", "Our tests had no ²H.", "The values leave out spin–orbit coupling.", "The remaining notes are on the crystal's structure and ground state.", "The gap in r²SCAN is typically 20 to 30% too narrow, by our tests."], "structure": {"cell": {"a": 6.71, "c": 6.504}, "sites": [["Ac", "3a", 0, 0, 0], ["Al", "3b", 0, 0, 0.5], ["H", "18h", 0.1154, 0.8846, 0.6676]], "relaxed_in": "r²SCAN", "starting_structure": "a calculated one, made by putting other elements into a structure from the Materials Project or the Crystallography Open Database and relaxing it with the learned potential PET-OMat"}, "values": {"sites": {"Ac": {"Vzz_1e21_V_per_m2": 0.77, "asymmetry": 0.0}, "Al": {"Vzz_1e21_V_per_m2": -1.69, "asymmetry": 0.0, "Vzz_axis": "along c", "isotope": "27Al", "quadrupole_coupling_size_MHz": 6.0, "highest_NQR_line_MHz": 1.8}, "H": {"Vzz_1e21_V_per_m2": 0.68, "asymmetry": 0.66, "isotope": "2H", "quadrupole_coupling_size_MHz": 0.047, "highest_NQR_line_MHz": 0.043}}}, "ground_state": {"method": "r²SCAN", "program": "our DFT code", "energy_above_hull_meV_per_atom": 0, "magnetic_order": "none"}, "repeats": [{"of": "a calculation of field gradients", "report": ["Electric field gradients at Al, by VASP in r²SCAN, for the crystal at rest. Vzz is the tensor's principal value of largest size, in 10²¹ V/m², and η its asymmetry. C_Q is the size of eQVzz/h, for ²⁷Al, which has spin 5/2 and Q = +146.6 mb. Every atom is held where it was in our DFT code's calculation of the field gradients.", "Al: Vzz = −1.80 along c and η = 0, so ²⁷Al has C_Q = 6.38 MHz and its highest NQR line at 1.91 MHz.", "Vzz at other sites: Ac +0.32, H +0.67.", "In our tests in r²SCAN, gradients of over 10²¹ V/m² differed between the two codes by 2.5% in the median, and by 14% or more at one site in ten.", "The number of sites follows from the structure, which the repeat holds, so it isn't checked."]}], "notes_on_the_results": {"notes": ["By Löwdin's projections, Al's p orbital along the axis of Vzz holds 0.67 electrons, and the two across it 0.57 each on average. These counts move charge from anions to cations, so they compare only between sites with like neighbours, and to about 0.03 electron. In our tests an imbalance of under 0.2 electron followed the gradient poorly."]}, "run_times": {"this_property": ["Our DFT code, r²SCAN single point with electric field gradients (8 atoms, 540 k-points): 8 s on 4 vCPUs (Intel Xeon).", "Our DFT code, r²SCAN single point (8 atoms, 540 k-points): 9 s on 4 vCPUs (Intel Xeon).", "Together these used 68 vCPU-seconds."]}}